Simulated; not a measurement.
{"formula": "AgZnAl2", "space_group": "R-3m", "property": "surface energy and work function", "of": {"face": "(0 0 0 1)", "terminations": ["Al, with Zn at 2.10 Å beneath it as cut", "Ag, with Al at 2.19 Å beneath it as cut"]}, "method": {"name": "r²SCAN on a slab", "program": "dft", "known_error": "In our r²SCAN tests, work functions were 0.2 eV too low on average and up to 0.7 (37 faces of 16 crystals), and five elements' mean surface energies within 21% of measurement; compounds' are untested."}, "notes": ["The surface stress is rough: in our test on one face of a metal, it went from 0.8 to 1.9 N/m with the mesh and the thickness.", "The cut breaks 40.3 Ag–Al (2.77 Å) bonds per nm², for the two new faces together.", "The slab's two sides differ, so its energy and stress are their means, and any pair of numbers is in the order of the terminations.", "The slab is bare and stoichiometric. A learned potential (PET-OMat) chose its cut and starting positions, from which r²SCAN relaxed it, with its middle held. A reconstruction may have been missed, and no other thickness was tried."], "values": {"mean_surface_energy_J_per_m2": 1.1, "work_function_eV": [4.13, 4.6], "mean_tensile_surface_stress_averaged_over_directions_N_per_m": 3.4, "outer_atoms_move_out_from_slab_middle_A": [{"Al": 0.17}, {"Ag": 0.02}]}, "structure": {"cell": {"a": 2.933, "c": 25.709}, "sites": [["Ag", "3a", 0, 0, 0], ["Zn", "3b", 0, 0, 0.5], ["Al", "6c", 0, 0, 0.2482]], "relaxed_in": "r²SCAN", "starting_structure": "a calculated one from the Alexandria database", "slab": {"atoms": 8, "thickness_A": 17.1, "surface_cell": {"a": 2.93, "b": 2.93, "gamma": 120.0}}}, "ground_state": {"method": "r²SCAN", "program": "dft", "energy_above_hull_meV_per_atom": 28, "magnetic_order": "none"}, "notes_on_the_results": {"notes": ["Another cut of this face gives 1.1 J/m², as the mean of its two sides."]}, "run_times": {"this_property": ["The learned potential PET-OMat, first guess at the structure, which DFT may not use (4 atoms): 12 s on 4 vCPUs (AMD EPYC).", "The learned potential PET-OMat, screening and relaxations of candidate slabs, 3 runs (at most 112 atoms): from 19 s (1 face) to 2.2 min (13 faces) on 16 vCPUs, summing to 3.0 min.", "r²SCAN relaxation in a fixed cell (28 atoms, 52 k-points, cell with vacuum, 5 steps): 4 s on one H100 GPU.", "r²SCAN relaxation in a fixed cell, 2 runs (8 atoms, 169 k-points, cell with vacuum): 20 s (4 steps) and 42 s (5 steps) on 4 vCPUs (Intel Xeon).", "r²SCAN relaxation in a fixed cell, 2 runs (cell with vacuum): 32 s (24 atoms, 65 k-points, 4 steps) and 50 s (48 atoms, 35 k-points, 5 steps) on 16 vCPUs (AMD EPYC).", "r²SCAN single point (28 atoms, 114 k-points, cell with vacuum): 3 s on one H100 GPU.", "r²SCAN single point, 5 runs: from 19 s (8 atoms, 361 k-points, cell with vacuum) to 2.1 min (4 atoms, 3,458 k-points) on 4 vCPUs (Intel Xeon), summing to 4.3 min.", "r²SCAN single point, 3 runs: from 25 s (8 atoms, 1,820 k-points) to 2.0 min (24 atoms, 133 k-points, cell with vacuum) on 16 vCPUs, summing to 3.8 min.", "Together these used 2.6 vCPU-hours and 7 s of an H100.", "These runs were for 5 cuts of its faces together."]}}